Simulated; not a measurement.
{"formula": "LiLaIn2Br6", "space_group": "P2_1/c", "property": "electric field gradients and quadrupole couplings", "method": {"name": "r²SCAN+rVV10", "program": "dft", "known_error": "In our tests on 74 crystals, 83 quadrupole couplings of various elements lay typically 10% from the measured ones, and within 25% four times in five, though small ones can be far off."}, "notes": ["The gradients are for atoms at rest. Vzz is the tensor's principal value of largest size. A coupling is the size of eQVzz/h, for the isotope's tabulated quadrupole moment Q (Stone, IAEA, INDC(NDS)-0833, 2021). A site's number counts its element's sites in the structure's order.", "Spin–orbit coupling is left out, which can move the gradients at and beside In. In our tests it moved some heavy elements' by next to nothing, and Bi's in Bi₂Se₃ by over half.", "The remaining notes are on the crystal's structure and ground state.", "The gap of a halide in r²SCAN+rVV10 is typically 25 to 35% too narrow, by our tests."], "structure": {"cell": {"a": 7.39, "b": 7.94, "c": 13.055, "beta": 124.04}, "sites": [["Li", "2a", 0, 0, 0], ["La", "2d", 0.5, 0, 0.5], ["In", "4e", 0.2188, 0.0842, 0.7457], ["Br", "4e", 0.1242, 0.1965, 0.4528], ["Br", "4e", 0.2604, 0.6835, 0.4504], ["Br", "4e", 0.3465, 0.018, 0.2391]], "relaxed_in": "r²SCAN+rVV10", "starting_structure": "a calculated one from the Alexandria database"}, "values": {"sites": {"Li": {"Vzz_1e21_V_per_m2": -0.013, "asymmetry": 0.79, "isotope": "7Li", "quadrupole_coupling_size_MHz": 0.012, "highest_NQR_line_MHz": 0.007}, "La": {"Vzz_1e21_V_per_m2": -1.81, "asymmetry": 0.49, "isotope": "139La", "quadrupole_coupling_size_MHz": 9.02, "highest_NQR_line_MHz": 1.89}, "In": {"Vzz_1e21_V_per_m2": -1.45, "asymmetry": 0.61, "isotope": "115In", "quadrupole_coupling_size_MHz": 27.0, "highest_NQR_line_MHz": 4.37}, "Br1": {"Vzz_1e21_V_per_m2": 4.25, "asymmetry": 0.22, "Vzz_axis": "towards a neighbouring Li", "isotope": "79Br", "quadrupole_coupling_size_MHz": 31.7, "highest_NQR_line_MHz": 16.0}, "Br2": {"Vzz_1e21_V_per_m2": 5.24, "asymmetry": 0.24, "Vzz_axis": "towards a neighbouring La", "isotope": "79Br", "quadrupole_coupling_size_MHz": 39.1, "highest_NQR_line_MHz": 19.7}, "Br3": {"Vzz_1e21_V_per_m2": -5.92, "asymmetry": 0.1, "Vzz_axis": "at 80° to its shortest bond (to Li)", "isotope": "79Br", "quadrupole_coupling_size_MHz": 44.2, "highest_NQR_line_MHz": 22.1}}}, "ground_state": {"method": "r²SCAN+rVV10", "program": "dft", "energy_above_hull_meV_per_atom": 55, "magnetic_order": "none"}, "notes_on_the_results": {"notes": ["By Löwdin's projections, Br1's p orbital along the axis of Vzz holds 1.79 electrons, and the two across it 1.82 each on average; Br2's p orbital along the axis of Vzz holds 1.77 electrons, and the two across it 1.83 each on average; Br3's p orbital along the axis of Vzz holds 1.85 electrons, and the two across it 1.79 each on average. These counts move charge from anions to cations, so they compare only between sites with like neighbours, and to about 0.03 electron. In our tests an imbalance of under 0.2 electron followed the gradient poorly."]}, "run_times": {"this_property": ["r²SCAN+rVV10 single point with electric field gradients (20 atoms, 72 k-points): 18 s on 16 vCPUs (Intel Xeon).", "r²SCAN+rVV10 single point (20 atoms, 72 k-points): 32 s on 16 vCPUs (Intel Xeon).", "Together these used 13 vCPU-minutes."]}}